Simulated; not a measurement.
{"formula": "Zr2FeCo", "space_group": "P4/mmm", "property": "relaxed structure and formation energy", "method": {"name": "r²SCAN", "program": "dft", "known_error": "On magnetic metals in our tests, it missed measured formation enthalpies by 0.08 eV per atom and volumes by 2% on average. Its competing phases and elements may have used any of our builds. Put on one zero, their energies agreed within 0.13 meV per atom in nine of ten, but about one magnetic run in fifty ended in another state."}, "notes": ["A learned potential took the relaxation's first steps, and DFT finished it. No distortion of lower symmetry was looked for, except any that an order of spins or orbitals brings, so the crystal may be unstable against one.", "The hull is built from a list of measured and predicted phases of these elements, in the same method. Most of those were relaxed by a learned potential and then loosely by DFT, which in a few left the potential's cell as it was.", "In our tests the cohesive energies of 22 transition metals missed by 0.4 eV per atom on average, and a compound carries its elements' errors in proportion.", "The states at the Fermi level are averaged over about 0.1 eV.", "The formation energy is relative to ω-Zr (lower in r²SCAN than its usual form), ferromagnetic bcc Fe and ferromagnetic fcc Co (lower in r²SCAN than its usual form).", "r²SCAN puts the magnetic metals Cr, Fe and Co too low in energy beside many of their compounds, so one that has been made can seem unstable, most of all where that element is among its competing phases. In our tests, the formation energies of CoSb, Co₂P, Zr₂Co, HfCo₂, FeGe, FeSi and Cr₃Si lay about 0.1 to 0.2 eV per atom above measured ones, but those of Pt's alloys with Cr or Fe (CrPt₃, FePt, FePt₃ and Fe₃Pt) lay about as far below.", "r²SCAN can give a metal moments that are too large, or that the real one lacks, and can choose the wrong order."], "values": {"formation_energy_eV_per_atom": -0.181, "energy_above_hull_meV_per_atom": 52, "cohesive_energy_eV_per_atom": 5.37, "band_gap_eV": 0.0, "states_at_fermi_level_per_eV_per_atom": 0.52, "unenhanced_sommerfeld_coefficient_mJ_per_K2_per_mol_of_atoms": 1.22, "density_g_per_cm3": 7.52, "volume_Å3_per_atom": 16.41, "magnetic_order": "ferromagnetic", "kind_of_order_is_decided_in_this_method": true, "net_moment_μB_per_formula_unit": 1.34, "dimensions_of_bonding": 3, "is_polar": false, "nearest_neighbours_Å": {"Zr–Co": 2.77, "Zr–Fe": 2.77}, "neighbours": {"Zr": "4 Fe at 2.77 Å, 4 Co at 2.77 Å and 6 Zr at 3.20 Å", "Fe": "8 Zr at 2.77 Å, 2 Fe at 3.20 Å and 4 Co at 3.20 Å", "Co": "8 Zr at 2.77 Å, 2 Co at 3.20 Å and 4 Fe at 3.20 Å"}, "lowest_mixture_of_other_formulas": [{"formula": "ZrCo", "space_group": "Pm-3m", "share_of_atoms": 0.5, "formation_energy_eV_per_atom": -0.318, "structure_is_from": "the Materials Project"}, {"formula": "ZrFe2", "space_group": "Fd-3m", "share_of_atoms": 0.375, "formation_energy_eV_per_atom": -0.199, "structure_is_from": "the Materials Project"}, {"formula": "Zr", "share_of_atoms": 0.125}], "energy_above_that_mixture_meV_per_atom": 52}, "structure": {"cell": {"a": 4.528, "c": 3.201}, "sites": [["Zr", "2e", 0, 0.5, 0.5], ["Fe", "1a", 0, 0, 0], ["Co", "1c", 0.5, 0.5, 0]], "relaxed_in": "r²SCAN", "before_relaxation": {"source": "a calculated one from the Alexandria database", "space_group": "P4/mmm", "cell": {"a": 4.506, "c": 3.189}, "sites": [["Zr", "2e", 0, 0.5, 0.5], ["Fe", "1a", 0, 0, 0], ["Co", "1c", 0.5, 0.5, 0]]}}, "notes_on_the_results": {"notes": ["Another structure of this formula, one built by analogy with a form of Zr₂CoOs, in space group Fm-3m, lies 4 meV per atom below the crystal, which counts as a tie, and has nearly the same volume."]}, "run_times": {"relaxation_and_ground_state": ["The learned potential PET-OMat, first guess at the structure, which DFT may not use (4 atoms): 6 s on 4 vCPUs (Intel Xeon).", "r²SCAN single point, 4 runs (4 atoms, spin-polarised): from 14 s (175 k-points) to 18 s (648 k-points, light settings) on 4 vCPUs (Intel Xeon), summing to 64 s.", "r²SCAN relaxation, 2 runs (4 atoms, spin-polarised): 23 s (512 k-points, 5 steps) and 31 s (588 k-points, 7 steps) on 4 vCPUs (Intel Xeon).", "r²SCAN relaxation, 4 runs (spin-polarised): from 7 s (4 atoms, 3,146 k-points, 4 steps) to 25 s (16 atoms, 128 k-points, 4 steps) on 16 vCPUs, summing to 66 s.", "r²SCAN single point, 20 runs: from 9 s (4 atoms, 648 k-points, light settings) to 56 s (8 atoms, 360 k-points, spin-polarised, light settings) on 4 vCPUs (Intel Xeon), summing to 7.8 min.", "r²SCAN single point, 3 runs (16 atoms, spin-polarised): from 11 s (196 k-points, light settings) to 53 s (864 k-points) on 16 vCPUs (Intel Xeon), summing to 81 s.", "r²SCAN single point with band energies (4 atoms, 3,456 k-points, bands at 301 k-points, spin-polarised): 7 s on 16 vCPUs (AMD EPYC).", "Together these used 81 vCPU-minutes."]}}